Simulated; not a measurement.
{"step": "Co(iPr-dad)2* → Co(CH3CH(CH3)NCHCNCH(CH3)CH3)(iPr-dad)* + H*", "covered_by": "Si*, 22 in the cell, or 14.1 a nm²", "abbreviations": {"iPr-dad": "1,4-diisopropyl-1,4-diazabutadiene, C8H16N2"}, "face": "CoSi(100)", "about": "Part of a network of reactions for the thermal atomic layer deposition of CoSi on itself. The slab was cut from the crystal at rev-vdW-DF2's lattice (a = 4.419 Å), and is 7.5 Å thick, with its lowest 50% of atoms held and Co and Si outermost. In rev-vdW-DF2 it had the lowest surface energy, by only 1 to 3%, of 29 endings of 6 low-index faces that aren't polar, each in its smallest cell, at chemical potentials midway between those of the film's equilibria with its two neighbouring solids. In rev-vdW-DF2's tests of this slab with Cl, CO and an adatom, a finer k-mesh than the energies' moved an energy of adsorption by up to 0.008 eV (0.5%), a wider cell (where the site was the same) by 0.005 eV (0.3%), and more held layers by 0.01 eV (0.7%), where the percentages are of those energies' mean size. The clean slab has no moment in rev-vdW-DF2, but r²SCAN+rVV10 has a magnetic state that is 20 meV an atom lower, which isn't used.", "method": "Plane-wave PAW DFT in our DFT code. rev-vdW-DF2 made the structures and vibrations, from starts that learned potentials proposed, and r²SCAN+rVV10, optB88-vdW and RPBE are single points on those structures. optB88-vdW is close kin to rev-vdW-DF2, so their agreement shows little. RPBE has no dispersion, so it binds large fragments too weakly, to the slab and to each other. A star marks what is adsorbed. Energies are electronic, with no zero-point energy unless they say so. PET-MAD ran with D3 dispersion. The slab is Co64Si64, with its lowest 64 atoms held, in a cell of 1.56 nm² by 32.5 Å, with a dipole correction. Its k-mesh is 2×2 shifted for structures and 2×2 shifted for energies, which are extrapolated from a Gaussian smearing of 0.2 eV. Each energy had a search for lower electronic states. rev-vdW-DF2's also tested for a magnet, and the other methods have spin only where it found one. In a bond or a structure the slab's atoms are marked (s) and the layer's (l), and z is from the slab's highest atom under the layer alone. Atoms count as bonded within 1.22 times the sum of their covalent radii plus 0.1 Å, and hollows of different stacking aren't told apart. Wavenumbers are with the slab held still, so by the reduced mass the stretch of a bond to one of its atoms is too low, by up to about half where that atom is much the lighter. The layer is held still too, so the stretch of a heavy atom's bond to one of its light atoms can be several times too low. The layer serves as the surface. Its atoms stay near their places in the lowest arrangement found in which all touch the slab, and none of the slab's moves by over about 1.8 Å. Each energy is taken against that layer alone. Whatever the equation names is added to the whole layer. Whether such a layer would form, or last at a process's temperature, isn't tested here. Each reactant and product is at its lowest found, in a cell of its own with the whole layer. But Co(iPr-dad)2* was sought by landing the free molecule, so a lower form may lie behind a barrier. A path may pass through such a form, and the values still count from the given one.", "the_layer_alone_in_rev-vdW-DF2": {"copies_by_their_bonds": {"Si to 1 Co and 1 Si": 10, "Si to 2 Co and 2 Si": 4, "Si to 2 Co and 3 Si": 2, "Si to 1 Co": 2, "Si to 2 Co and 1 Si": 2, "Si to 1 Si": 2}, "contacts_of_bonding_length_between_copies": {"Si–Si": 30}}, "search": "The learned potential PET-MAD began 18 scans and 40 guesses with the bonds half made, and refined the lowest. DFT tried 2 of its lowest paths, and a lower one may exist. Moves between sites are taken to be faster than the step.", "known_errors": ["Against 15 barriers of small molecules on Ru, Rh, Ir and NiAl, derived from measurements (three are those of functionals that match molecular beams, one of them RPBE), the mean absolute error was 0.41 eV (46% of the mean size) in rev-vdW-DF2, 0.50 (55%) in r²SCAN+rVV10, 0.35 (39%) in optB88-vdW and 0.16 (18%) in RPBE. On average rev-vdW-DF2 put the 7 from the gas 0.56 eV (77%) too low, the 5 splittings on the surface 0.29 eV (31%) too low and the 3 recombinations 0.28 eV (22%) too high. In rev-vdW-DF2, 29 differences between them of over 0.2 eV (0.87 on average) were 58% off, and 86% had the right sign. So rev-vdW-DF2 missed our pass mark (0.2 eV and 25%, with differences under 50% off and 85% right in sign). RPBE met it. Trends between faces are barely tested. No measured case had a halogen, a precursor or a large ligand, or was on Mo or a silicide.", "In all 26 whole reactions that were checked against tabulated enthalpies (of metal halides, carbonyls and RuO₄), all four methods put the way from the gaseous precursor to the film too far uphill, by a mean 1.6 to 1.9 eV a molecule (47% to 57% of the mean size). Their spread doesn't show this error, and how it's shared among the steps is unknown.", "That check is of clean faces. Among spectators only two values were checked, water's binding among O on Ru and CO's barrier to burning among O on Rh (with 0.44 of a layer, against the measured 0.5), and the mean absolute error was 0.18 eV (20% of the mean size) in rev-vdW-DF2, 0.33 (37%) in r²SCAN+rVV10, 0.18 (21%) in optB88-vdW and 0.27 (30%) in RPBE. These are too few for a pass.", "A lower arrangement may exist. A fragment that is no step's reactant has seldom had such a start.", "Of 161 random states and tops on covered faces, a search twice as long from another seed found one lower by over 0.1 eV for 29 (18%), by 1.12 eV at most, and only a higher one for 25. It found one for 1 of the 2 that had none.", "In 14 random cases with no spin in the narrower cells, VASP's r²SCAN+rVV10 gave the saddles' heights over their two ends within 0.008 eV of this program's on average (1.0% of their mean size), and 0.04 eV at worst."], "outcome": "The top is a saddle that was converged on DFT's forces, with a negative curvature along its mode. DFT relaxations from its two sides gave the structures before and after it. Those could stop at 0.05 eV/Å, so either may be a shelf and no true minimum.", "top_above_the_reactants_eV": {"covered": {"rev-vdW-DF2": 1.04, "r²SCAN+rVV10": 1.13, "optB88-vdW": 1.05, "RPBE": 0.84, "range": "0.29 eV, 29% of their mean size (0.09 eV without RPBE)"}, "clean": {"rev-vdW-DF2": 0.82, "r²SCAN+rVV10": 0.99, "optB88-vdW": 0.85, "RPBE": 0.31}}, "top_above_the_free_molecule_eV": {"covered": {"rev-vdW-DF2": -0.75, "r²SCAN+rVV10": -0.4, "optB88-vdW": -0.98, "RPBE": 1.23, "range": "2.21 eV, 263% of their mean size (0.58 eV without RPBE)", "signs": "differ, but only by RPBE's"}, "clean": {"rev-vdW-DF2": -1.35, "r²SCAN+rVV10": -1.13, "optB88-vdW": -1.44, "RPBE": 1.06}}, "rise_of_the_top_from_the_clean_face_eV": {"rev-vdW-DF2": 0.6, "r²SCAN+rVV10": 0.73, "optB88-vdW": 0.46, "RPBE": 0.17, "range": "0.56 eV, 114% of their mean size (0.27 eV without RPBE)", "signs": "agree"}, "rates": {"about": "By transition-state theory, at kT/h over the highest in free energy of the top and the two sides, with no tunnelling, diffusion or count of equivalent paths. Where two fragments meet, a constant is per site, and is to be multiplied by both coverages. The adsorbate's atoms vibrate harmonically on a rigid slab, with imaginary modes and those under 50 cm⁻¹ raised to that, which understates the entropy of what is loosely bound. They leave out the layer's own vibrations and the entropy of its arrangements. The products apart have no energy here, so no rise to them is counted.", "°C": [200, 300, 400], "forward": {"rev-vdW-DF2_zero_point_change_to_the_top_eV": -0.16, "rev-vdW-DF2_prefactor_over_the_top_at_300_°C_per_s": "1.9e+13", "log10_rate_constant_per_s": {"rev-vdW-DF2": [3.8, 5.5, 6.7], "r²SCAN+rVV10": [2.8, 4.7, 6.1], "optB88-vdW": [3.7, 5.4, 6.7], "RPBE": [6.0, 7.3, 8.3], "range": [3.2, 2.6, 2.2], "range_without_RPBE": [1.0, 0.8, 0.6]}}, "from_the_gas": {"about": "Of an ideal gas that is trapped at every collision, and then either leaves or takes this step, on 15 sites a nm².", "collisions_per_site_and_s_at_10_Pa": [4400.0, 4000.0, 3700.0], "log10_chance_per_collision": {"rev-vdW-DF2": [-0.1, -1.0, -1.9], "r²SCAN+rVV10": [-3.3, -4.1, -4.6], "optB88-vdW": [0.0, 0.0, -0.4], "RPBE": [-20.6, -18.4, -16.7], "range": [20.6, 18.4, 16.3], "range_without_RPBE": [3.3, 4.1, 4.2]}}}, "in_rev-vdW-DF2": {"apart": {"Co(iPr-dad)2*": "C to 1 Si", "H*": "H to 1 Si"}, "along_the_path": {"before": {"eV_against_the_top_on_the_structures_mesh": -1.06, "parting_C39–H40_Å": 1.11, "bonded": "C to 1 Si"}, "top": {"eV_against_the_top_on_the_structures_mesh": 0.0, "parting_C39–H40_Å": 1.61, "bonded": "C to 1 Si; H to 1 Si"}, "after": {"eV_against_the_top_on_the_structures_mesh": -0.25, "parting_C39–H40_Å": 2.4, "bonded": "C to 1 Si; H to 1 Si"}}, "at_the_top": {"bonds_to_the_slab_Å": {"C39–Si(l)": [1.94], "H40–Si(l)": [1.67]}, "own_bonds_Å": {"C2–C6": 1.53, "C6–C8": 1.53, "Co1–N12": 1.84, "C6–N12": 1.47, "N12–C13": 1.34, "C13–C15": 1.4, "Co1–N17": 1.84, "C15–N17": 1.34, "N17–C18": 1.47, "C18–C20": 1.53, "C18–C24": 1.53, "C28–C32": 1.52, "C32–C34": 1.53, "Co1–N38": 1.87, "C32–N38": 1.47, "N38–C39": 1.36, "C39–C41": 1.46, "Co1–N43": 1.87, "C41–N43": 1.31, "N43–C44": 1.48, "C44–C46": 1.53, "C44–C50": 1.53}, "bader_charge_e": -0.71, "bader_charges_e": {"Co1": 0.96, "C2": 0.02, "C6": 0.34, "C8": 0.02, "N12": -1.05, "C13": 0.46, "C15": 0.43, "N17": -1.02, "C18": 0.35, "C20": 0.03, "C24": 0.03, "C28": 0.01, "C32": 0.35, "C34": 0.02, "N38": -1.06, "C39": -0.12, "C41": 0.53, "N43": -1.09, "C44": 0.34, "C46": 0.02, "C50": 0.02}, "work_function_eV": {"the_layer_alone": 4.49, "with_it": 3.5}, "wavenumbers_cm-1": "709i 37 43 49 54 62 69 70 76 81 84 93 101 115 125 135 139 160 167 185 211 222 224 233 243 246 249 251 253 259 265 280 295 311 318 330 369 388 395 411 432 449 463 471 510 524 537 541 589 606 624 637 683 717 729 799 809 820 829 838 853 866 901 902 904 904 917 924 924 926 934 949 997 1020 1063 1070 1079 1101 1105 1106 1107 1114 1130 1131 1150 1154 1156 1159 1175 1210 1256 1269 1273 1295 1302 1305 1311 1323 1330 1336 1339 1342 1345 1352 1356 1359 1365 1368 1384 1419 1423 1424 1427 1428 1429 1434 1434 1436 1441 1445 1447 1449 1452 1453 1456 1458 1467 1503 2850 2922 2928 2930 2931 2936 2938 2942 2945 2947 2964 2978 2988 2994 2997 2999 3002 3003 3007 3009 3009 3009 3012 3015 3016 3018 3018 3024 3025 3082 3101", "structure_Å": "Co1 0.00 0.00 6.21; C2 -3.34 1.05 5.74; H3 -4.06 1.43 5.00; H4 -3.07 0.02 5.45; H5 -3.83 1.02 6.72; C6 -2.10 1.95 5.78; H7 -1.63 1.91 4.78; C8 -2.47 3.40 6.07; H9 -3.06 3.50 6.99; H10 -3.08 3.79 5.24; H11 -1.57 4.03 6.16; N12 -1.11 1.38 6.71; C13 -1.20 1.59 8.03; H14 -1.86 2.35 8.46; C15 -0.42 0.71 8.77; H16 -0.24 0.80 9.85; N17 0.14 -0.26 8.02; C18 1.14 -1.14 8.64; H19 1.45 -1.84 7.85; C20 0.54 -1.94 9.80; H21 1.27 -2.69 10.15; H22 -0.37 -2.46 9.49; H23 0.29 -1.29 10.65; C24 2.39 -0.36 9.07; H25 2.16 0.36 9.88; H26 3.16 -1.05 9.44; H27 2.80 0.20 8.22; C28 0.97 3.04 4.75; H29 1.65 3.89 4.54; H30 0.08 3.16 4.12; H31 0.68 3.07 5.81; C32 1.70 1.73 4.43; H33 1.97 1.75 3.35; C34 2.99 1.62 5.24; H35 2.76 1.64 6.31; H36 3.67 2.45 5.00; H37 3.52 0.68 5.01; N38 0.89 0.53 4.66; C39 0.79 -0.42 3.69; H40 2.14 -1.08 3.11; C41 0.34 -1.69 4.23; H42 0.17 -2.55 3.57; N43 0.14 -1.74 5.53; C44 -0.39 -2.99 6.13; H45 -0.14 -2.93 7.20; C46 -1.91 -3.01 6.00; H47 -2.35 -2.12 6.45; H48 -2.32 -3.90 6.50; H49 -2.21 -3.05 4.94; C50 0.26 -4.25 5.55; H51 1.36 -4.17 5.55; H52 -0.07 -4.44 4.51; H53 -0.03 -5.12 6.15; Si(l) 0.32 0.00 1.86; Si(l) 2.82 -1.15 1.58"}}, "notes": ["Co(iPr-dad)2* is taken as it lands from the gas, with no full bond from its Co to the slab. A form with one may be much lower, and may be the one in which it lands on another face.", "In RPBE the reactant lies above the free molecule at this structure, so barriers and rates from that state mean little there."], "doubts": ["Some of these results are doubtful; see the notes after them."], "notes_on_the_results": {"doubts": ["Co(iPr-dad)2* moves an atom of the slab or the layer by 0.87 Å, so it doesn't simply lie on the face as that was cut.", "Co(iPr-dad)2* has a moment, but r²SCAN+rVV10 would make the whole slab a magnet. So that method ran without spin, and its energy includes rev-vdW-DF2's change with spin, of -0.00 eV.", "Co(iPr-dad)2* on the clean face has a moment, but r²SCAN+rVV10 would make the whole slab a magnet. So that method ran without spin, and its energy includes rev-vdW-DF2's change with spin, of -0.00 eV.", "The top moves an atom of the slab or the layer by 0.84 Å, so it doesn't simply lie on the face as that was cut.", "The clean face's top has a moment, but r²SCAN+rVV10 would make the whole slab a magnet. So that method ran without spin, and its energy includes rev-vdW-DF2's change with spin, of -0.02 eV."]}, "run_times": ["a search for a fragment's layers with the learned potential PET-MAD (160 atoms): 7,965 s on 16 vCPUs (AMD EPYC).", "anneals by molecular dynamics, and relaxations with a learned potential, and not DFT (150 atoms): 121 s on one shared H100.", "relaxations with a learned potential, and not DFT (150 atoms): 2 s on one shared H100.", "rev-vdW-DF2 relaxation of a slab in our DFT code, 5 runs (150 atoms): 144 to 945 s each on 16 vCPUs (AMD EPYC, Intel Xeon).", "rev-vdW-DF2 single point on a slab in our DFT code, with a search for lower electronic states, 4 runs (150 to 203 atoms): 59 to 2,023 s each on 16 vCPUs (AMD EPYC, Intel Xeon).", "a search for a fragment's poses with the learned potential PET-MAD (203 atoms): 4,332 s on 16 vCPUs (Intel Xeon).", "a search for a step's saddles with the learned potential PET-MAD (203 atoms): 3,719 s on 16 vCPUs (Intel Xeon).", "rev-vdW-DF2 search for a saddle and its ends in our DFT code, with the learned potential PET-MAD choosing the steps (203 atoms): 7,240 s on 16 vCPUs (AMD EPYC).", "r²SCAN+rVV10 single point on a slab in our DFT code, with a search for lower electronic states, 2 runs (150 to 203 atoms): 630 to 667 s each on 16 vCPUs (Intel Xeon).", "optB88-vdW single point on a slab in our DFT code, with a search for lower electronic states, 2 runs (150 to 203 atoms): 68 to 148 s each on 16 vCPUs (AMD EPYC, Intel Xeon).", "RPBE single point on a slab in our DFT code, with a search for lower electronic states, 2 runs (150 to 203 atoms): 73 to 120 s each on 16 vCPUs (Intel Xeon).", "rev-vdW-DF2 force constants of an adsorbate by finite differences in our DFT code, 9 runs (203 atoms): 2,274 to 7,258 s each on 16 vCPUs (AMD EPYC, Intel Xeon)."]}